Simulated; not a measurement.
{"formula": "Cu2FeSnS4", "space_group": "P-42m", "property": "altermagnetism and spin splitting", "method": {"name": "r²SCAN", "program": "dft", "known_error": "Its classing of a given order agreed with a second analysis for all 137 antiferromagnets in our tests, so it is as sure as the calculated order and structure."}, "notes": ["The values leave out spin–orbit coupling.", "The remaining notes are on the crystal's structure and ground state.", "r²SCAN can give a metal moments that are too large, or that the real one lacks, and can choose the wrong order."], "caution": "The crystal's structure or ground state is in some doubt; see the notes after the results.", "structure": {"cell": {"a": 5.442, "c": 5.313}, "sites": [["Cu", "2e", 0.5, 0, 0], ["Fe", "1b", 0.5, 0.5, 0.5], ["Sn", "1c", 0, 0, 0.5], ["S", "4n", 0.2613, 0.2613, 0.2358]], "relaxed_in": "r²SCAN", "starting_structure": "a calculated one from the Materials Project"}, "values": {"is_altermagnet": false, "largest_spin_moment_within_a_sphere_μB": 3.21}, "ground_state": {"method": "r²SCAN", "program": "dft", "energy_above_hull_meV_per_atom": 19, "magnetic_order": "antiferromagnetic"}, "notes_on_the_results": {"notes": ["In the calculated order, spins are parallel out to 5.31 Å, and opposed in all of the Fe–Fe pairs at 5.44 Å and in all at 7.61 Å. The real crystal's pattern can be another.", "It isn't an altermagnet, since a translation takes one spin's atoms to the other's, which makes the two spins' bands the same at every k-point. None of the orders that were searched is one.", "The remaining notes are on the crystal's structure and ground state.", "The ground state's bands, in r²SCAN, touch or overlap only slightly, and that functional can close a real gap."]}}